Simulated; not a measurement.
{"property": "adsorption energy", "adsorbate": "SiH2Cl2", "adsorbate_name": "dichlorosilane", "adsorbate_formula": "H2Cl2Si", "surface": "Mo(110), with half a layer of O in threefold hollows (2×1)", "series": ["Adsorption of the chlorosilanes on Mo(110), with half a layer of O in threefold hollows (2×1), changing the number of Cl", "Adsorption of the disubstituted silanes, SiH2X2, on Mo(110), with half a layer of O in threefold hollows (2×1), changing the group X", "Adsorption of SiH2Cl2 on metals with adsorbed O, changing the metal, with its usual cover of O", "Adsorption of SiH2Cl2 on the metals, nitrides and oxides that meet in selective deposition, changing the surface"], "definition": "The energy of the slab with one adsorbate, less those of the relaxed clean slab and the free adsorbate, so that a negative one means binding. It has no zero-point, thermal or spin–orbit term.", "method": "Plane-wave PAW DFT, with a dipole correction and Gaussian smearing of 0.2 eV, extrapolated to none. r²SCAN+rVV10 relaxed the slabs at a cutoff of 570 eV with a Γ-centred 3×3 mesh. rev-vdW-DF2 and vdW-DF2 each relaxed the lowest structure and its references again, with no search of its own (so a looser form may be lower in it) and with the slab scaled to its own lattice, at 510 eV (570 for vdW-DF2). The free adsorbate is in a box, at Γ with 0.01 eV of smearing. The DFT code's cutoffs are the middle of a smooth edge, and its single points have its search for lower electronic states. The slab's runs have no spin.", "slab": "The slab was cut from the bulk crystal, with 4 atomic layers. The lowest 2 are held at the bulk's places. Its cell has 64 Mo and 8 O, and one adsorbate on one side, which is 0.89 per nm².", "search": "The learned potential PET-MAD with D3 and another learned potential proposed poses from 208 starts and 48 further moves. DFT took a few steps in 11 trials, and went on to relax 6. The search was for the whole molecule, and didn't look for its reactions, whose products may lie much lower. Starts were put in contact, so a barrier may lie between the gas and a structure here.", "known_errors": "This sort of face wasn't checked against measurements. On others r²SCAN+rVV10 mostly bound small adsorbates too strongly, with mean errors of 23% for atoms, radicals and CO on bare metals, 31% for other molecules there and 41% on bare conducting compounds. Against the RPA on its own structures, on Cu, Ru, Mo and TiN, r²SCAN+rVV10 bound molecules more strongly by 0.42 eV on average (44%, in 38 cases), and atoms and radicals by 0.45 eV (12%, in 17). rev-vdW-DF2 did so by 21% and 13%. In 70 random cases, two searches that were at least as thorough as this one differed by over 0.05 eV in five (by up to 1.2 eV, or about 50%), and in a sixth only one of them found a minimum with the molecule whole. So a lower structure is missed in a few per cent or more. In 25 cases, 1.3 to 2 times the area moved the energy by 0.02 eV on average (1%), and 0.19 at most. On ten metallic faces two more held layers moved CO's and O's energies by 0.06 eV on average (2%), and by 0.13 at most.", "notes": ["The pattern of O is borrowed from W(110)."], "adsorption_energy_eV": {"r²SCAN+rVV10": -0.57, "rev-vdW-DF2": -0.46, "vdW-DF2": -0.43}, "agreement": "The 3 functionals agree on the sign. They span 0.14 eV, or 25% of r²SCAN+rVV10's value.", "lower_product_from_another_start": {"about": "So in r²SCAN+rVV10 the whole adsorbate is at best metastable. The barrier to this wasn't calculated and may be high, and other products may lie lower.", "binding": "It is split into ClH2Si (bonded to the surface's O) and Cl (bonded to the surface's Mo). Within the adsorbate 1 Si–Cl bond opened.", "energy_from_the_same_zero_eV": {"r²SCAN+rVV10": -1.93, "rev-vdW-DF2": -1.66, "vdW-DF2": -1.38}}, "log10_of_the_desorption_rate_per_s": {"about": "Only an estimate, which takes the binding energy for the barrier. Its prefactor of 1e16 per second is assumed, and could be off by two or three powers of ten. Each 0.1 eV of error in the energy is about another, and r²SCAN+rVV10 mostly binds too strongly, so the true rate is probably higher, and may lie outside the range. A reaction may come first.", "150 °C": {"r²SCAN+rVV10": 9, "range_over_the_functionals": [9, 11]}, "300 °C": {"r²SCAN+rVV10": 11, "range_over_the_functionals": [11, 12]}}, "in_r²SCAN+rVV10": {"geometry": {"about": "A bond here is a distance within 0.4 Å of the sum of two covalent radii, or 0.3 Å with H.", "binding": "No atom of it is within bonding distance of the surface, and it has no ordinary hydrogen bond.", "pair_that_comes_nearest_to_a_bond_ang": {"adsorbate Cl to surface Mo": 3.29}, "height_of_its_lowest_Cl_over_the_outermost_O_ang": 2.0, "its_most_changed_bonds_free_and_adsorbed_ang": {"Si–Cl": [[2.04, 2.058], [2.04, 2.051]], "Si–H": [[1.473, 1.468], [1.473, 1.472]]}, "largest_move_in_the_slab_but_for_H_ang": {"Mo": 0.03}, "shortest_distance_to_its_periodic_images_ang": 7.56}, "parts_of_the_energy_eV": {"straining_the_slab": 0.01, "straining_the_adsorbate": 0.01, "joining_the_two_in_those_shapes": -0.59}, "rVV10's_term_within_the_whole_eV": -0.38, "bader_charges_e": {"net_on_the_adsorbate's_atoms": 0.02}, "dipole_of_the_free_adsorbate_debye": 1.12, "work_function_clean_and_covered_eV": [5.17, 4.52], "d_band_centre_of_the_clean_site_from_the_fermi_level_eV": {"Mo": -0.37}, "vibrations": {"about": "Harmonic and unscaled. The slab is fixed. Modes against the surface are rough, and those under 100 cm⁻¹ aren't listed.", "free_per_cm": [2277, 2264, 956, 874, 713, 596, 584, 522, 186], "adsorbed_per_cm": [2310, 2274, 937, 839, 690, 583, 548, 507, 185], "change_of_zero_point_energy_on_adsorption_eV": 0.01}, "other_relaxed_structures": [{"binding": "1 of its Cl is bonded to 1 Mo of the surface.", "closest_bonds": ["adsorbate Cl (which had bonds to 1 Si) to surface Mo (which had 1 O among its neighbours), 2.75 Å"], "energy_from_the_same_zero_eV": -0.56}, {"binding": "Its Cl is near enough to the surface's Mo for a long or partial bond.", "closest_bonds": ["adsorbate Cl (which had bonds to 1 Si) to surface Mo (which had 1 O among its neighbours), 3.00 Å"], "energy_from_the_same_zero_eV": -0.53}], "structure": {"about": "In Å, from the slab's nearest atom, with z along the outward normal.", "cell_ang": [[10.891, 0.0, 0.0], [-3.63, 10.268, 0.0], [0.0, 0.0, 29.0]], "adsorbate": ["Si -2.02 0.68 2.82", "H -2.21 0.54 4.27", "H -0.70 1.18 2.42", "Cl -3.48 1.94 2.12", "Cl -2.32 -1.19 2.00"], "nearest_atoms_of_the_slab": ["O 0.00 0.00 0.00", "O -0.91 2.55 -0.01", "Mo -1.44 -0.86 -1.16", "O -4.56 -2.59 -0.01", "Mo -2.35 1.72 -1.19", "O -5.47 -0.02 -0.01", "Mo -4.04 -0.96 -1.13", "Mo -4.94 1.61 -1.12", "O -6.38 2.55 0.00", "Mo 0.51 1.61 -1.13"]}}, "as_the_other_functionals_relaxed_it": {"rev-vdW-DF2": {"lattice_longer_by_percent": 0.1, "distance_from_its_Cl_to_Mo_ang": 3.35}, "vdW-DF2": {"lattice_longer_by_percent": 2.7, "distance_from_its_Cl_to_Mo_ang": 3.72}}, "orbital_levels_from_the_vacuum_eV": {"about": "An empty level within 1.2 eV of the vacuum is left out.", "r²SCAN+rVV10": {"free_adsorbate": {"highest_filled": -8.08}}}, "runs_below": "They are those on the slab with its adsorbate, and any that ran out of memory. The references' had like inputs, and are left out with their warnings. The first steps were stopped after six on purpose, which the DFT code can call a failure.", "run_times": ["relaxations with a learned potential, and not DFT (77 atoms): 24 s on one shared H100.", "search for poses with the learned potential PET-MAD-S 1.6.0 and D3 (77 atoms): 820 s on 16 vCPUs (AMD EPYC).", "r²SCAN+rVV10 first steps from several poses in the DFT code, 4 runs (77 atoms): 627 to 2,343 s each on 8 vCPUs (AMD EPYC).", "r²SCAN+rVV10 relaxation, 3 runs (77 atoms): 226 to 854 s each on 8 vCPUs (AMD EPYC, Intel Xeon).", "r²SCAN+rVV10 forces at displaced structures, for vibrations, in the DFT code (77 atoms): 6,588 s on 8 vCPUs (AMD EPYC).", "r²SCAN+rVV10 single point, 5 runs (77 atoms): 260 to 364 s each on 16 vCPUs (AMD EPYC).", "run in the DFT code that needed more memory, 3 runs: 135 to 353 s each on 8 vCPUs (AMD EPYC).", "rev-vdW-DF2 relaxation, 2 runs (77 atoms): 333 to 599 s each on 8 vCPUs (AMD EPYC, Intel Xeon).", "rev-vdW-DF2 single point, 2 runs (77 atoms): 84 to 89 s each on 16 vCPUs (AMD EPYC).", "vdW-DF2 relaxation, 2 runs (77 atoms): 269 to 362 s each on 16 vCPUs (AMD EPYC, Intel Xeon).", "vdW-DF2 single point, 2 runs (77 atoms): 84 to 95 s each on 16 vCPUs (AMD EPYC)."]}